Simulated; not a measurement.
{"subject": "Diffusion of W along the Σ5 (001) twist boundary of Ir (fcc)", "series": ["Solutes and the host's own atoms diffusing along the Σ5 (001) twist boundary of Ir (fcc), in which the moving element changes", "Diffusion of W along grain boundaries of Ir (fcc), in which the boundary changes", "Diffusion of W along the Σ5 (001) twist boundary of metals, in which the host changes"], "method": "Plane-wave PAW r²SCAN, at a cutoff of 570 eV, with no spin–orbit coupling, zero-point energy, tunnelling or entropy. The periodic cell has 140 sites and one defect, 8.6 Å from its images. Its size is fixed, as are the atoms at its second boundary, 13.7 Å away. The perfect crystal's cell has 108 sites, and meshes that are about as dense. A learned potential proposed the defect's forms and the hops between them, some of several atoms at once, within about 4.5 Å of the boundary. An optimiser of ours then relaxed on r²SCAN's forces the forms that might be lowest, and the forms and saddles of the lowest routes, aiming at 0.03 eV/Å, on 5 k-points and with a Gaussian smearing of 0.25 eV. Those runs had no spin. It passed by those of the host's hops that the potential, corrected by the case's DFT results, put about 0.3 eV or more under their route's top. For some lesser hop it found only a path that stays under the route's top, and no saddle. Hops in which atoms pass from site to site in a ring round the cell were left out. Each relaxed hop was traced from end to end, in steps that move no atom by more than about 1 Å, so a short one may have no points but its ends and its top. No frequencies were calculated. Each energy is a single point on 28 k-points, with a search for lower electronic states, extrapolated from a smearing of 0.15 eV. There the program solves a few k-points and interpolates to the rest, and the search's trials take a coarser mesh. The other methods are such single points on r²SCAN's deciding structures, on 28 k-points, scaled to their own volume of Ir: PBEsol (330 eV, lengths × 0.9959) and RPBE (330 eV, lengths × 1.011). Lengths, charges and moments are r²SCAN's. A route is a chain of hops that carries W on without end, at least partly along the named direction, and its migration barrier is its highest point over that defect's lowest form. A guest and its vacancy or extra atom travel together, within about half the cell's width, so routes on which they part are left out. Each activation energy counts from the lowest state in its own cell, so where the boundary binds the mover it can have a higher one than the crystal and still carry more. An activation energy adds the cost of forming that defect from the lowest state of W in the same cell, with the host's atoms taken from or given to the perfect crystal.", "known_errors": "In random cases without a gap, a second search, twice as hard and on another potential, changed the easiest direction's value by 0.03 eV on average (2% of the mean value), and by over 0.1 eV in 4 of 32, and the other direction's by 0.02 eV on average (1% of the mean value), and by over 0.1 eV in 3 of 32. In tests, mostly of metals' grain boundaries, a new search in a cell of about twice the area changed the easiest direction's value by 0.15 eV on average (8% of the mean value), and by over 0.1 eV in 7 of 12, and the other direction's by 0.13 eV on average (6% of the mean value), and by over 0.1 eV in 3 of 11. One ordered boundary or interface at 0 K isn't a real one, which is more disordered and has many routes.", "lab_check": "This sort missed its lab check, of activation energies in metals. Differences between guests in one metal were off by 0.41 eV, or 148% of their measured size. Differences between metals' self-diffusion were off by 0.50 eV, or 54% of their measured size. Most guests' measurements are of the triple product, which includes segregation, and were compared with the route's top over the guest in the perfect crystal. The median of three of our higher-energy boundaries stood for a polycrystal. Each was taken in its easiest direction, though a real polycrystal needs the harder ones too.", "clean_boundary": {"method": "r²SCAN", "crystal": "fcc", "sigma": 5, "disorientation_deg": 36.87, "energy_J_m2": 1.34, "excess_volume_A": 0.26, "work_of_separation_J_m2": 4.97, "roomiest_hole_radius_A": 2.02, "roomiest_hole_radius_in_the_bulk_A": 1.92, "repeat_in_coincidence_cells": 1, "found_by": "A search of 1,067 trials on interatomic potentials, ranked by the learned PET-MAD, varied the grains' slide, the boundary's number of atoms and its repeat, at the crystal's composition. r²SCAN relaxed the lowest candidates, and this is the lowest of those that ended soundly, or the simplest that ties with it."}, "in_the_perfect_crystal": [{"defect": "W on a site", "searched": {"PET-MAD": {"starts": 5, "forms": 1}, "r²SCAN": {"forms": 1}}, "forms": [{"form": "A", "W": {"neighbours_A": {"Ir": [2.7, 2.7, 2.7, 2.7, 2.7, 2.7, 2.7, 2.7, 2.7, 2.7, 2.7, 2.7]}, "next_atom_beyond_those_A": 3.85, "Voronoi_volume_A3": 14.0, "from_the_nearest_Ir_site_A": 0.0, "Bader_charge_e": 1.37}, "over_the_lowest_form_eV": {"r²SCAN": 0.0}}], "lowest_form_over_the_lowest_state_of_W_here_eV": {"r²SCAN": 0.0, "PBEsol": 0.0, "RPBE": 0.0}}, {"defect": "W in place of Ir, with one Ir vacancy", "searched": {"PET-MAD": {"starts": 20, "forms": 6, "paths": 12}, "r²SCAN": {"forms": 3, "paths": 2}}, "forms": [{"form": "A", "W": {"neighbours_A": {"Ir": [2.68, 2.68, 2.68, 2.68, 2.71, 2.71, 2.71, 2.72, 2.72, 2.72, 2.72, 2.76]}, "next_atom_beyond_those_A": 3.82, "Voronoi_volume_A3": 14.0, "from_the_nearest_Ir_site_A": 0.04, "Bader_charge_e": 1.38}, "emptiest_Ir_site_before_it_was_emptied": {"neighbours_A": {"Ir": [2.72, 2.72, 2.72, 2.72, 2.72, 2.72, 2.72, 2.72, 2.72, 2.72, 2.72, 2.72]}, "next_atom_beyond_those_A": 3.84, "Voronoi_volume_A3": 14.2}, "nearest_atom_to_that_site_now_A": 2.68, "W_to_that_A": 5.39, "over_the_lowest_form_eV": {"r²SCAN": 0.0}}, {"form": "B", "W": {"neighbours_A": {"Ir": [2.7, 2.7, 2.7, 2.7, 2.7, 2.7, 2.7, 2.71, 2.71, 2.71, 2.71, 2.71]}, "next_atom_beyond_those_A": 3.84, "Voronoi_volume_A3": 14.0, "from_the_nearest_Ir_site_A": 0.0, "Bader_charge_e": 1.37}, "emptiest_Ir_site_before_it_was_emptied": {"neighbours_A": {"Ir": [2.72, 2.72, 2.72, 2.72, 2.72, 2.72, 2.72, 2.72, 2.72, 2.72, 2.72, 2.72]}, "next_atom_beyond_those_A": 3.84, "Voronoi_volume_A3": 14.2}, "nearest_atom_to_that_site_now_A": 2.66, "W_to_that_A": 7.19, "over_the_lowest_form_eV": {"r²SCAN": 0.06}}, {"form": "C", "W": {"neighbours_A": {"Ir": [2.66, 2.66, 2.66, 2.66, 2.69, 2.7, 2.71, 2.73, 2.73, 2.73, 2.73]}, "next_atom_beyond_those_A": 3.78, "Voronoi_volume_A3": 14.9, "from_the_nearest_Ir_site_A": 0.05, "Bader_charge_e": 1.37}, "emptiest_Ir_site_before_it_was_emptied": {"neighbours_A": {"Ir": [2.72, 2.72, 2.72, 2.72, 2.72, 2.72, 2.72, 2.72, 2.72, 2.72, 2.72, 2.72]}, "next_atom_beyond_those_A": 3.84, "Voronoi_volume_A3": 14.2}, "nearest_atom_to_that_site_now_A": 2.67, "W_to_that_A": 2.67, "over_the_lowest_form_eV": {"r²SCAN": 0.25}}], "lowest_form_over_the_lowest_state_of_W_here_eV": {"r²SCAN": 1.58, "PBEsol": 1.82, "RPBE": 1.5}, "main_hops": [{"hop": 1, "between_forms": ["C", "C"], "atoms_that_move_A": [["W", 2.62]], "W_at_the_top": {"neighbours_A": {"Ir": [2.46, 2.47, 2.47, 2.47, 2.93, 2.93, 2.93, 2.93]}, "next_atom_beyond_those_A": 3.59, "Voronoi_volume_A3": 17.6, "Bader_charge_e": 1.36}, "top_over_its_two_ends_eV": {"r²SCAN": [3.04, 3.04]}, "top_over_the_lowest_form_eV": {"r²SCAN": 3.29}}], "lowest_route_in_any_direction": {"hops_in_a_repeat": 4, "repeat_A": 2.72, "highest_hop": 1, "migration_barrier_eV": {"r²SCAN": 3.29, "PBEsol": 3.34, "RPBE": 3.08}}}, {"defect": "W as an interstitial, or on a site beside an interstitial Ir atom", "not_calculated": "The learned potential put this defect's forms, and any routes that it found, over 1 eV above another's."}], "at_the_boundary": [{"defect": "W on a site", "searched": {"PET-MAD": {"starts": 36, "forms": 20}, "r²SCAN": {"forms": 9}}, "forms": [{"form": "A", "W": {"height_A": 2.93, "neighbours_A": {"Ir": [2.63, 2.63, 2.64, 2.67, 2.7, 2.7, 2.74, 2.75, 2.75, 2.77, 2.78, 2.79]}, "next_atom_beyond_those_A": 3.8, "Voronoi_volume_A3": 14.1, "from_the_nearest_Ir_site_A": 0.07, "Bader_charge_e": 1.38}, "over_the_lowest_form_eV": {"r²SCAN": 0.0}}, {"form": "B", "W": {"height_A": 2.93, "neighbours_A": {"Ir": [2.63, 2.63, 2.64, 2.67, 2.69, 2.7, 2.74, 2.75, 2.76, 2.77, 2.78, 2.78]}, "next_atom_beyond_those_A": 3.8, "Voronoi_volume_A3": 14.1, "from_the_nearest_Ir_site_A": 0.08, "Bader_charge_e": 1.38}, "over_the_lowest_form_eV": {"r²SCAN": 0.04}}], "lowest_form_over_the_lowest_state_of_W_here_eV": {"r²SCAN": 0.0, "PBEsol": 0.0, "RPBE": 0.0}}, {"defect": "W in place of Ir, with one Ir vacancy", "searched": {"PET-MAD": {"starts": 292, "forms": 338, "paths": 672}, "r²SCAN": {"forms": 31, "paths": 14, "further_tops_looked_at": 5}}, "forms": [{"form": "A", "W": {"height_A": 2.93, "neighbours_A": {"Ir": [2.62, 2.64, 2.65, 2.69, 2.7, 2.71, 2.74, 2.75, 2.75, 2.76, 2.78, 2.78]}, "next_atom_beyond_those_A": 3.8, "Voronoi_volume_A3": 14.1, "from_the_nearest_Ir_site_A": 0.08, "Bader_charge_e": 1.38}, "emptiest_Ir_site_before_it_was_emptied": {"height_A": 3.04, "neighbours_A": {"Ir": [2.67, 2.67, 2.67, 2.67, 2.71, 2.71, 2.71, 2.71, 2.72, 2.72, 2.72, 2.73]}, "next_atom_beyond_those_A": 3.83, "Voronoi_volume_A3": 13.9}, "nearest_atom_to_that_site_now_A": 2.56, "W_to_that_A": 3.87, "over_the_lowest_form_eV": {"r²SCAN": 0.0}}, {"form": "B", "W": {"height_A": 2.92, "neighbours_A": {"Ir": [2.62, 2.64, 2.65, 2.69, 2.69, 2.71, 2.74, 2.75, 2.75, 2.76, 2.78, 2.79]}, "next_atom_beyond_those_A": 3.79, "Voronoi_volume_A3": 14.1, "from_the_nearest_Ir_site_A": 0.08, "Bader_charge_e": 1.38}, "emptiest_Ir_site_before_it_was_emptied": {"height_A": 3.03, "neighbours_A": {"Ir": [2.67, 2.67, 2.67, 2.67, 2.71, 2.71, 2.71, 2.71, 2.73, 2.73, 2.73, 2.73]}, "next_atom_beyond_those_A": 3.82, "Voronoi_volume_A3": 13.9}, "nearest_atom_to_that_site_now_A": 2.56, "W_to_that_A": 3.88, "over_the_lowest_form_eV": {"r²SCAN": 0.01}}, {"form": "C", "W": {"height_A": 1.16, "neighbours_A": {"Ir": [2.48, 2.6, 2.63, 2.65, 2.66, 2.67, 2.67, 2.74, 2.79]}, "next_atom_beyond_those_A": 3.38, "Voronoi_volume_A3": 16.0, "from_the_nearest_Ir_site_A": 0.03, "Bader_charge_e": 1.35}, "emptiest_Ir_site_before_it_was_emptied": {"height_A": 1.17, "neighbours_A": {"Ir": [2.5, 2.66, 2.66, 2.67, 2.67, 2.69, 2.69, 2.74, 2.75, 2.78]}, "next_atom_beyond_those_A": 3.48, "Voronoi_volume_A3": 15.0}, "nearest_atom_to_that_site_now_A": 2.4, "W_to_that_A": 2.72, "over_the_lowest_form_eV": {"r²SCAN": 0.84}}, {"form": "D", "W": {"height_A": 1.16, "neighbours_A": {"Ir": [2.48, 2.6, 2.63, 2.65, 2.66, 2.67, 2.67, 2.74, 2.77]}, "next_atom_beyond_those_A": 3.39, "Voronoi_volume_A3": 16.0, "from_the_nearest_Ir_site_A": 0.03, "Bader_charge_e": 1.35}, "emptiest_Ir_site_before_it_was_emptied": {"height_A": 1.17, "neighbours_A": {"Ir": [2.5, 2.66, 2.66, 2.67, 2.67, 2.69, 2.69, 2.74, 2.75, 2.79]}, "next_atom_beyond_those_A": 3.48, "Voronoi_volume_A3": 15.0}, "nearest_atom_to_that_site_now_A": 2.41, "W_to_that_A": 2.73, "over_the_lowest_form_eV": {"r²SCAN": 0.84}}, {"form": "E", "W": {"height_A": 1.16, "neighbours_A": {"Ir": [2.48, 2.6, 2.63, 2.65, 2.66, 2.67, 2.67, 2.74, 2.79]}, "next_atom_beyond_those_A": 3.37, "Voronoi_volume_A3": 16.0, "from_the_nearest_Ir_site_A": 0.04, "Bader_charge_e": 1.35}, "emptiest_Ir_site_before_it_was_emptied": {"height_A": 1.17, "neighbours_A": {"Ir": [2.5, 2.66, 2.66, 2.67, 2.67, 2.69, 2.69, 2.73, 2.75, 2.79]}, "next_atom_beyond_those_A": 3.48, "Voronoi_volume_A3": 15.0}, "nearest_atom_to_that_site_now_A": 2.4, "W_to_that_A": 2.72, "over_the_lowest_form_eV": {"r²SCAN": 0.87}}, {"form": "F", "W": {"height_A": 1.16, "neighbours_A": {"Ir": [2.48, 2.6, 2.63, 2.64, 2.66, 2.67, 2.67, 2.74, 2.79]}, "next_atom_beyond_those_A": 3.38, "Voronoi_volume_A3": 16.0, "from_the_nearest_Ir_site_A": 0.03, "Bader_charge_e": 1.35}, "emptiest_Ir_site_before_it_was_emptied": {"height_A": 1.17, "neighbours_A": {"Ir": [2.5, 2.66, 2.66, 2.67, 2.67, 2.69, 2.69, 2.73, 2.75, 2.79]}, "next_atom_beyond_those_A": 3.48, "Voronoi_volume_A3": 15.0}, "nearest_atom_to_that_site_now_A": 2.4, "W_to_that_A": 2.72, "over_the_lowest_form_eV": {"r²SCAN": 0.88}}], "lowest_form_over_the_lowest_state_of_W_here_eV": {"r²SCAN": 1.09, "PBEsol": 1.35, "RPBE": 1.06}, "main_hops": [{"hop": 1, "between_forms": ["D", "C"], "atoms_that_move_A": [["W", 2.71]], "W_at_the_top": {"height_A": 0.88, "neighbours_A": {"Ir": [2.44, 2.44, 2.56, 2.56, 2.92, 2.93, 2.95, 2.95]}, "next_atom_beyond_those_A": 3.51, "Voronoi_volume_A3": 17.8, "Bader_charge_e": 1.36}, "top_over_its_two_ends_eV": {"r²SCAN": [1.12, 1.13]}, "top_over_the_lowest_form_eV": {"r²SCAN": 1.96}}, {"hop": 2, "between_forms": ["E", "F"], "atoms_that_move_A": [["W", 2.7]], "W_at_the_top": {"height_A": 0.88, "neighbours_A": {"Ir": [2.43, 2.43, 2.56, 2.56, 2.92, 2.93, 2.94, 2.96]}, "next_atom_beyond_those_A": 3.51, "Voronoi_volume_A3": 17.8, "Bader_charge_e": 1.36}, "top_over_its_two_ends_eV": {"r²SCAN": [1.11, 1.1]}, "top_over_the_lowest_form_eV": {"r²SCAN": 1.99}}], "lowest_route_along_[310]": {"hops_in_a_repeat": 17, "repeat_A": {"[310]": 6.08, "[-130]": 0.0}, "highest_hop": 1, "migration_barrier_eV": {"r²SCAN": 1.96, "PBEsol": 1.89, "RPBE": 1.81}}, "lowest_route_along_[-130]": {"hops_in_a_repeat": 15, "repeat_A": {"[310]": 0.0, "[-130]": 6.08}, "highest_hop": 2, "migration_barrier_eV": {"r²SCAN": 1.99, "PBEsol": 1.91, "RPBE": 1.83}}}, {"defect": "W as an interstitial, or on a site beside an interstitial Ir atom", "searched": {"PET-MAD": {"starts": 260, "forms": 208, "paths": 1235}, "r²SCAN": {"forms": 46, "paths": 22, "further_tops_looked_at": 35}}, "forms": [{"form": "A", "W": {"height_A": 3.08, "neighbours_A": {"Ir": [2.62, 2.64, 2.66, 2.67, 2.68, 2.69, 2.7, 2.7, 2.72, 2.72, 2.73, 2.81]}, "next_atom_beyond_those_A": 3.75, "Voronoi_volume_A3": 13.8, "from_the_nearest_Ir_site_A": 0.11, "Bader_charge_e": 1.38}, "Ir_atom_farthest_off_a_site": {"height_A": 0.67, "neighbours_A": {"Ir": [2.56, 2.59, 2.59, 2.66, 2.69, 2.69, 2.7, 2.72, 2.76, 2.79, 2.84]}, "next_atom_beyond_those_A": 3.65, "Voronoi_volume_A3": 14.4, "from_the_nearest_Ir_site_A": 1.29}, "W_to_that_A": 5.37, "host_atoms_well_off_their_sites": 6, "over_the_lowest_form_eV": {"r²SCAN": 0.0}}, {"form": "B", "W": {"height_A": 3.08, "neighbours_A": {"Ir": [2.62, 2.64, 2.66, 2.68, 2.68, 2.69, 2.69, 2.7, 2.71, 2.72, 2.72, 2.81]}, "next_atom_beyond_those_A": 3.75, "Voronoi_volume_A3": 13.8, "from_the_nearest_Ir_site_A": 0.11, "Bader_charge_e": 1.38}, "Ir_atom_farthest_off_a_site": {"height_A": 0.67, "neighbours_A": {"Ir": [2.56, 2.59, 2.59, 2.66, 2.69, 2.7, 2.72, 2.72, 2.74, 2.77, 2.84]}, "next_atom_beyond_those_A": 3.69, "Voronoi_volume_A3": 14.4, "from_the_nearest_Ir_site_A": 1.29}, "W_to_that_A": 3.75, "host_atoms_well_off_their_sites": 6, "over_the_lowest_form_eV": {"r²SCAN": 0.06}}, {"form": "C", "W": {"height_A": 1.21, "neighbours_A": {"Ir": [2.56, 2.56, 2.61, 2.65, 2.68, 2.68, 2.73, 2.73, 2.74, 2.77, 2.77]}, "next_atom_beyond_those_A": 3.65, "Voronoi_volume_A3": 14.3, "from_the_nearest_Ir_site_A": 0.07, "Bader_charge_e": 1.34}, "Ir_atom_farthest_off_a_site": {"height_A": 0.65, "neighbours_A": {"Ir": [2.55, 2.59, 2.6, 2.65, 2.68, 2.68, 2.69, 2.71, 2.77, 2.77, 2.86]}, "next_atom_beyond_those_A": 3.69, "Voronoi_volume_A3": 14.4, "from_the_nearest_Ir_site_A": 1.31}, "W_to_that_A": 4.92, "host_atoms_well_off_their_sites": 6, "over_the_lowest_form_eV": {"r²SCAN": 0.26}}, {"form": "D", "W": {"height_A": 0.75, "neighbours_A": {"Ir": [2.54, 2.56, 2.56, 2.56, 2.59, 2.71, 2.75, 2.75, 2.77, 2.91]}, "next_atom_beyond_those_A": 3.34, "Voronoi_volume_A3": 14.7, "from_the_nearest_Ir_site_A": 1.1, "Bader_charge_e": 1.34}, "Ir_atom_farthest_off_a_site": {"height_A": 0.66, "neighbours_A": {"Ir": [2.56, 2.6, 2.6, 2.65, 2.66, 2.7, 2.72, 2.74, 2.79, 2.82], "W": [2.75]}, "next_atom_beyond_those_A": 3.7, "Voronoi_volume_A3": 14.4, "from_the_nearest_Ir_site_A": 1.3}, "W_to_that_A": 2.75, "host_atoms_well_off_their_sites": 5, "over_the_lowest_form_eV": {"r²SCAN": 0.38}}, {"form": "E", "W": {"height_A": 0.95, "neighbours_A": {"Ir": [2.41, 2.42, 2.44, 2.48, 2.52, 2.72, 2.86, 2.89, 2.9, 2.95]}, "next_atom_beyond_those_A": 3.51, "Voronoi_volume_A3": 14.0, "from_the_nearest_Ir_site_A": 1.13, "Bader_charge_e": 1.31}, "Ir_atom_farthest_off_a_site": {"height_A": 0.5, "neighbours_A": {"W": [2.42], "Ir": [2.45, 2.48, 2.54, 2.59, 2.6, 2.61, 2.65, 2.65]}, "next_atom_beyond_those_A": 3.22, "Voronoi_volume_A3": 13.4, "from_the_nearest_Ir_site_A": 1.45}, "W_to_that_A": 2.42, "host_atoms_well_off_their_sites": 1, "over_the_lowest_form_eV": {"r²SCAN": 1.02}}, {"form": "F", "W": {"height_A": 1.18, "neighbours_A": {"Ir": [2.54, 2.55, 2.56, 2.59, 2.62, 2.62, 2.72, 2.77, 2.81, 2.94]}, "next_atom_beyond_those_A": 3.48, "Voronoi_volume_A3": 14.9, "from_the_nearest_Ir_site_A": 0.09, "Bader_charge_e": 1.35}, "Ir_atom_farthest_off_a_site": {"height_A": 0.56, "neighbours_A": {"Ir": [2.4, 2.53, 2.55, 2.57, 2.61, 2.61, 2.62, 2.76], "W": [2.54]}, "next_atom_beyond_those_A": 3.11, "Voronoi_volume_A3": 13.7, "from_the_nearest_Ir_site_A": 1.5}, "W_to_that_A": 2.54, "host_atoms_well_off_their_sites": 3, "over_the_lowest_form_eV": {"r²SCAN": 1.18}}], "lowest_form_over_the_lowest_state_of_W_here_eV": {"r²SCAN": 2.81, "PBEsol": 2.87, "RPBE": 2.53}, "main_hops": [{"hop": 1, "between_forms": ["one that isn't listed", "one that isn't listed"], "atoms_that_move_A": [["Ir", 0.93], ["Ir", 0.87]], "Ir_at_the_top": {"height_A": 1.16, "neighbours_A": {"Ir": [2.36, 2.49, 2.49, 2.52, 2.52, 2.64, 2.83]}, "next_atom_beyond_those_A": 3.09, "Voronoi_volume_A3": 14.6, "Bader_charge_e": -0.02}, "top_over_the_lowest_form_eV": {"r²SCAN": 1.3}}, {"hop": 2, "between_forms": ["F", "one that isn't listed"], "atoms_that_move_A": [["Ir", 1.02], ["Ir", 0.95]], "Ir_at_the_top": {"height_A": 1.19, "neighbours_A": {"Ir": [2.39, 2.5, 2.52, 2.54, 2.55, 2.57, 2.78, 3.08, 3.17], "W": [2.86]}, "next_atom_beyond_those_A": 3.48, "Voronoi_volume_A3": 14.4, "Bader_charge_e": -0.08}, "top_over_the_lowest_form_eV": {"r²SCAN": 1.34}}, {"hop": 3, "between_forms": ["D", "E"], "atoms_that_move_A": [["Ir", 1.8], ["Ir", 1.65], ["Ir", 1.44], ["W", 1.06]], "W_at_the_top": {"height_A": 0.65, "neighbours_A": {"Ir": [2.43, 2.51, 2.52, 2.58, 2.59, 2.63, 2.68, 2.68, 2.73, 2.92]}, "next_atom_beyond_those_A": 3.37, "Voronoi_volume_A3": 13.9, "Bader_charge_e": 1.32}, "top_over_its_two_ends_eV": {"r²SCAN": [0.96, 0.33]}, "top_over_the_lowest_form_eV": {"r²SCAN": 1.35}}, {"hop": 4, "between_forms": ["F", "C"], "atoms_that_move_A": [["Ir", 1.54], ["Ir", 1.5], ["Ir", 0.9], ["Ir", 0.83]], "Ir_at_the_top": {"height_A": 1.18, "neighbours_A": {"Ir": [2.44, 2.48, 2.5, 2.52, 2.53, 2.54]}, "next_atom_beyond_those_A": 2.94, "Voronoi_volume_A3": 14.7, "Bader_charge_e": -0.07}, "top_over_its_two_ends_eV": {"r²SCAN": [0.17, 1.1]}, "top_over_the_lowest_form_eV": {"r²SCAN": 1.36}}], "lowest_route_along_[310]": {"hops_in_a_repeat": 21, "repeat_A": {"[310]": 6.08, "[-130]": 6.08}, "highest_hop": 4, "migration_barrier_eV": {"r²SCAN": 1.36, "PBEsol": 1.36, "RPBE": 1.23}}, "lowest_route_along_[-130]": {"hops_in_a_repeat": 21, "repeat_A": {"[310]": 6.08, "[-130]": 6.08}, "highest_hop": 4, "migration_barrier_eV": {"r²SCAN": 1.36, "PBEsol": 1.36, "RPBE": 1.23}}}], "result": {"in the perfect crystal": {"carried_in_r²SCAN_by": "W in place of Ir, with one Ir vacancy", "activation_energy_eV": {"r²SCAN": 4.87, "PBEsol": 5.16, "RPBE": 4.58}}, "along [310]": {"carried_in_r²SCAN_by": "W in place of Ir, with one Ir vacancy", "activation_energy_eV": {"r²SCAN": 3.06, "PBEsol": 3.24, "RPBE": 2.87}}, "along [-130]": {"carried_in_r²SCAN_by": "W in place of Ir, with one Ir vacancy", "activation_energy_eV": {"r²SCAN": 3.08, "PBEsol": 3.27, "RPBE": 2.89}}, "segregation_energy_eV_negative_if_bound": {"r²SCAN": -0.2, "PBEsol": -0.21, "RPBE": -0.19}, "easiest_top_over_the_lowest_state_in_the_perfect_crystal_eV": {"r²SCAN": 2.85, "PBEsol": 3.04, "RPBE": 2.68}, "easiest_direction_less_the_perfect_crystal_eV": {"r²SCAN": -1.81, "PBEsol": -1.92, "RPBE": -1.71}, "agreement": "The methods agree on the sign. In r²SCAN, PBEsol and RPBE the activation energy is lower along the boundary. They span 0.21 eV, or 11% of the largest.", "with_the_segregation_energy_counted": {"about": "That difference plus the segregation energy is the change in the activation energy of the flux of W, while it's dilute and in equilibrium with the perfect crystal. A strongly bound one soon fills its sites, and then gains less.", "easiest_direction_less_the_perfect_crystal_eV": {"r²SCAN": -2.01, "PBEsol": -2.12, "RPBE": -1.9}, "agreement": "The methods agree on the sign. In r²SCAN, PBEsol and RPBE that flux has a lower activation energy along the boundary. They span 0.22 eV, or 10% of the largest."}, "log10_rates": {"about": "The common logarithm of (kT/h) exp(−E/kT), per second, with that activation energy as E. The prefactor is assumed, and entropies and correlation are left out, so it may be off by a few powers of ten.", "at_100_C": {"easiest direction": {"r²SCAN": -28.4, "PBEsol": -30.9, "RPBE": -25.9, "spread": 5.0}, "perfect crystal": {"r²SCAN": -52.9, "PBEsol": -56.8, "RPBE": -49.0, "spread": 7.8}}, "at_400_C": {"easiest direction": {"r²SCAN": -9.8, "PBEsol": -11.1, "RPBE": -8.3, "spread": 2.8}, "perfect crystal": {"r²SCAN": -23.3, "PBEsol": -25.5, "RPBE": -21.1, "spread": 4.4}}}}, "structures": {"of": "W in place of Ir, with one Ir vacancy, at the boundary, relaxed in r²SCAN", "cell_A": [[6.0794, 6.0794, 0.0], [-6.0794, 6.0794, 0.0], [-1.2228, -2.4329, 27.4378]], "boundary_at_z_A": 13.72, "symbols": "Ir Ir Ir Ir Ir Ir Ir Ir Ir Ir Ir Ir Ir Ir Ir Ir Ir Ir Ir Ir Ir Ir Ir Ir Ir Ir Ir Ir Ir Ir Ir Ir Ir Ir Ir Ir Ir Ir Ir Ir Ir Ir Ir Ir Ir Ir Ir Ir Ir Ir Ir Ir Ir Ir Ir Ir Ir Ir Ir Ir Ir Ir Ir Ir Ir Ir Ir Ir Ir Ir Ir Ir Ir Ir Ir Ir Ir Ir Ir Ir Ir Ir Ir Ir Ir Ir Ir Ir Ir Ir Ir Ir Ir Ir Ir Ir Ir Ir Ir Ir Ir Ir Ir Ir Ir Ir Ir Ir Ir Ir Ir Ir Ir Ir Ir Ir Ir Ir Ir Ir Ir Ir Ir Ir Ir Ir Ir Ir Ir Ir Ir Ir Ir Ir Ir Ir Ir Ir W", "lowest_form_A": [[-0.0, 0.0, 0.86], [2.44, 1.23, 1.17], [3.64, 4.85, 1.17], [4.85, 2.44, 1.17], [1.23, 3.64, 1.17], [4.26, -0.62, 26.27], [-0.62, 1.84, 26.27], [0.59, -1.84, 26.27], [3.05, 3.05, 26.27], [1.82, 0.61, 26.57], [-0.0, 6.08, 0.86], [2.44, 7.31, 1.17], [3.64, 10.93, 1.17], [4.85, 8.52, 1.17], [1.23, 9.71, 1.17], [4.26, 5.46, 26.27], [-0.62, 7.92, 26.27], [0.59, 4.24, 26.27], [3.05, 9.13, 26.27], [1.82, 6.69, 26.57], [0.6, 1.81, 3.01], [5.47, 4.27, 3.01], [1.81, 5.47, 3.01], [4.26, 0.61, 3.01], [3.04, 3.04, 3.05], [1.2, 3.65, 4.95], [2.43, 1.21, 4.95], [3.64, 4.88, 4.95], [4.87, 2.44, 4.95], [-0.0, 0.0, 4.95], [5.45, 4.26, 6.88], [0.62, 1.82, 6.88], [3.03, 3.04, 6.88], [1.82, 5.46, 6.88], [4.25, 0.62, 6.88], [-0.01, 0.0, 8.8], [1.2, 3.65, 8.8], [4.86, 2.44, 8.8], [3.64, 4.88, 8.81], [2.42, 1.2, 8.81], [3.02, 3.04, 10.72], [1.79, -0.6, 10.75], [5.46, 4.27, 10.75], [0.6, 1.81, 10.76], [4.25, 0.61, 10.74], [4.83, 2.44, 12.56], [2.44, 1.23, 12.61], [3.62, 4.86, 12.6], [1.22, 3.64, 12.57], [-0.02, -0.0, 12.86], [3.04, 3.04, 14.65], [1.72, 0.58, 14.96], [0.61, 4.27, 14.9], [-0.58, 1.73, 14.96], [4.29, -0.62, 14.9], [4.87, 3.66, 16.72], [1.25, 2.42, 16.72], [2.44, -1.22, 16.72], [3.05, 3.02, 18.64], [4.24, -0.6, 18.64], [0.62, 4.24, 18.65], [-0.58, 1.81, 18.62], [1.82, 0.6, 18.63], [4.86, 3.65, 20.56], [2.43, -1.22, 20.56], [3.64, 1.22, 20.57], [1.22, 2.42, 20.57], [-0.01, -0.02, 20.56], [3.03, 3.04, 22.49], [-0.61, 1.82, 22.49], [0.62, -1.83, 22.5], [4.26, -0.61, 22.48], [1.83, 0.6, 22.5], [4.86, 3.64, 24.39], [2.43, -1.21, 24.43], [3.63, 1.21, 24.44], [1.22, 2.42, 24.43], [0.01, 0.0, 24.44], [0.6, 7.89, 3.01], [5.47, 10.35, 3.01], [1.81, 11.55, 3.01], [4.26, 6.69, 3.01], [3.04, 9.12, 3.05], [1.2, 9.73, 4.95], [2.43, 7.28, 4.95], [3.64, 10.96, 4.95], [4.87, 8.51, 4.95], [-0.0, 6.08, 4.95], [5.45, 10.34, 6.88], [0.62, 7.9, 6.88], [3.03, 9.12, 6.88], [1.82, 11.54, 6.88], [4.25, 6.7, 6.88], [-0.01, 6.08, 8.8], [1.2, 9.73, 8.81], [4.87, 8.51, 8.81], [3.64, 10.95, 8.8], [2.43, 7.29, 8.8], [3.03, 9.12, 10.72], [1.8, 5.47, 10.74], [5.46, 10.34, 10.74], [0.6, 7.9, 10.74], [4.26, 6.69, 10.75], [4.84, 8.54, 12.62], [2.44, 7.31, 12.56], [3.62, 10.94, 12.56], [1.21, 9.7, 12.61], [-0.01, 6.08, 12.85], [3.03, 9.13, 14.62], [1.82, 6.66, 14.89], [0.6, 10.44, 14.95], [-0.57, 7.88, 14.87], [4.36, 5.5, 14.93], [4.84, 9.72, 16.71], [1.22, 8.51, 16.71], [3.66, 7.28, 16.73], [2.47, 4.86, 16.72], [-0.0, 6.09, 16.77], [3.04, 9.12, 18.65], [4.28, 5.48, 18.62], [0.6, 10.35, 18.62], [-0.62, 7.91, 18.65], [1.84, 6.69, 18.67], [4.88, 9.71, 20.57], [2.44, 4.88, 20.58], [3.66, 7.3, 20.57], [1.22, 8.52, 20.58], [-0.0, 6.07, 20.58], [3.03, 9.12, 22.5], [-0.62, 7.89, 22.48], [0.63, 4.26, 22.49], [4.26, 5.48, 22.49], [1.82, 6.7, 22.49], [4.86, 9.72, 24.39], [2.43, 4.87, 24.44], [3.63, 7.3, 24.44], [1.21, 8.5, 24.44], [0.01, 6.08, 24.44], [3.66, 1.25, 16.64]], "top_of_the_easiest_route_A": [[-0.0, 0.0, 0.86], [2.44, 1.23, 1.17], [3.64, 4.85, 1.17], [4.85, 2.44, 1.17], [1.23, 3.64, 1.17], [4.26, -0.62, 26.27], [-0.62, 1.84, 26.27], [0.59, -1.84, 26.27], [3.05, 3.05, 26.27], [1.82, 0.61, 26.57], [-0.0, 6.08, 0.86], [2.44, 7.31, 1.17], [3.64, 10.93, 1.17], [4.85, 8.52, 1.17], [1.23, 9.71, 1.17], [4.26, 5.46, 26.27], [-0.62, 7.92, 26.27], [0.59, 4.24, 26.27], [3.05, 9.13, 26.27], [1.82, 6.69, 26.57], [0.61, 1.81, 3.0], [5.47, 4.27, 3.0], [1.81, 5.47, 3.0], [4.27, 0.61, 3.0], [3.04, 3.04, 3.04], [1.2, 3.65, 4.95], [2.44, 1.21, 4.94], [3.65, 4.88, 4.94], [4.88, 2.43, 4.94], [0.0, 0.0, 4.95], [5.46, 4.26, 6.87], [0.62, 1.82, 6.87], [3.04, 3.04, 6.87], [1.82, 5.46, 6.87], [4.26, 0.62, 6.87], [0.01, -0.0, 8.8], [1.22, 3.65, 8.78], [4.88, 2.44, 8.8], [3.65, 4.88, 8.79], [2.44, 1.2, 8.8], [3.04, 3.05, 10.69], [1.81, -0.6, 10.73], [5.47, 4.26, 10.74], [0.59, 1.82, 10.72], [4.27, 0.61, 10.73], [4.85, 2.44, 12.56], [2.39, 1.24, 12.61], [3.63, 4.84, 12.57], [1.23, 3.62, 12.56], [0.01, 0.02, 12.84], [3.01, 2.95, 14.67], [0.58, 4.26, 14.9], [-0.6, 1.82, 14.9], [4.87, 3.64, 16.69], [1.22, 2.41, 16.7], [3.64, 1.2, 16.78], [2.43, -1.2, 16.78], [0.02, 0.04, 16.75], [3.03, 3.06, 18.65], [4.25, -0.61, 18.66], [0.6, 4.25, 18.66], [-0.61, 1.83, 18.66], [1.82, 0.61, 18.67], [4.86, 3.66, 20.57], [2.42, -1.22, 20.58], [3.65, 1.23, 20.57], [1.21, 2.43, 20.58], [-0.01, 0.0, 20.57], [3.03, 3.04, 22.49], [-0.62, 1.81, 22.5], [0.61, -1.83, 22.5], [4.26, -0.6, 22.5], [1.82, 0.61, 22.5], [4.86, 3.65, 24.4], [2.43, -1.21, 24.43], [3.63, 1.21, 24.44], [1.22, 2.42, 24.44], [0.01, 0.0, 24.44], [0.61, 7.89, 3.0], [5.48, 10.35, 3.0], [1.81, 11.55, 3.01], [4.27, 6.69, 3.0], [3.04, 9.12, 3.04], [1.21, 9.73, 4.94], [2.44, 7.28, 4.94], [3.64, 10.95, 4.94], [4.88, 8.51, 4.95], [-0.0, 6.08, 4.95], [5.46, 10.34, 6.87], [0.62, 7.9, 6.87], [3.04, 9.12, 6.87], [1.82, 11.54, 6.87], [4.26, 6.7, 6.87], [-0.01, 6.08, 8.8], [1.21, 9.72, 8.8], [4.87, 8.51, 8.78], [3.65, 10.96, 8.8], [2.43, 7.28, 8.79], [3.05, 9.11, 10.69], [1.81, 5.48, 10.74], [5.5, 10.35, 10.72], [0.62, 7.9, 10.74], [4.28, 6.68, 10.74], [4.85, 8.54, 12.56], [2.46, 7.33, 12.57], [3.69, 10.92, 12.61], [1.24, 9.72, 12.56], [0.0, 6.06, 12.84], [3.06, 9.21, 14.67], [1.76, 6.67, 14.88], [0.67, 10.45, 14.88], [-0.68, 7.78, 14.88], [4.3, 5.49, 14.88], [4.85, 9.75, 16.69], [1.2, 8.52, 16.69], [3.64, 7.33, 16.68], [2.43, 4.82, 16.68], [-0.03, 6.04, 16.75], [3.04, 9.1, 18.65], [4.24, 5.47, 18.63], [0.58, 10.32, 18.65], [-0.59, 7.92, 18.65], [1.83, 6.68, 18.64], [4.86, 9.73, 20.57], [2.44, 4.87, 20.56], [3.63, 7.3, 20.56], [1.2, 8.5, 20.58], [0.01, 6.06, 20.57], [3.02, 9.12, 22.49], [-0.61, 7.89, 22.5], [0.62, 4.25, 22.5], [4.25, 5.48, 22.5], [1.82, 6.69, 22.5], [4.86, 9.72, 24.4], [2.43, 4.87, 24.44], [3.63, 7.29, 24.44], [1.22, 8.5, 24.44], [0.01, 6.08, 24.44], [3.04, 0.0, 14.6]]}, "run_times": ["search for forms and paths on the learned potential PET-MAD, 24 runs (107 to 141 atoms): 2 to 2,574 s each on 8 vCPUs (AMD EPYC, Intel Xeon).", "search for forms and paths on the learned potential PET-MAD, 2 runs (139 to 141 atoms): 2,985 to 9,219 s each on 16 vCPUs (AMD EPYC).", "force constants on the learned potential PET-MAD, from which DFT's optimiser starts, 35 runs (139 to 141 atoms): 37 to 247 s each on 8 vCPUs (AMD EPYC, Intel Xeon).", "r²SCAN relaxations of forms, paths and saddles in the DFT code, 42 runs (139 to 141 atoms): 15 to 252 s each on one H100.", "r²SCAN single point, with a search for lower electronic states, in the DFT code, 25 runs (107 to 141 atoms): 41 to 71 s each on one H100.", "PBEsol stresses of the perfect crystal, for its lattice, in the DFT code (1 atoms): 5 s on 16 vCPUs (AMD EPYC).", "PBEsol single point, with a search for lower electronic states, in the DFT code, 10 runs (139 to 141 atoms): 22 to 27 s each on one H100.", "RPBE stresses of the perfect crystal, for its lattice, in the DFT code (1 atoms): 5 s on 16 vCPUs (AMD EPYC).", "RPBE single point, with a search for lower electronic states, in the DFT code, 10 runs (139 to 141 atoms): 22 to 34 s each on one H100.", "r²SCAN single point, with a search for lower electronic states, in the DFT code, 2 runs (108 to 140 atoms): 49 to 59 s each on one H200.", "PBEsol single point, with a search for lower electronic states, in the DFT code (140 atoms): 21 s on one H200.", "RPBE single point, with a search for lower electronic states, in the DFT code (140 atoms): 24 s on one H200.", "r²SCAN relaxations of forms, paths and saddles in the DFT code, 6 runs (107 to 108 atoms): 486 to 1,107 s each on 8 vCPUs (AMD EPYC 9755).", "PBEsol single point, with a search for lower electronic states, in the DFT code, 4 runs (107 to 108 atoms): 189 to 401 s each on 8 vCPUs (AMD EPYC, AMD EPYC 9755).", "RPBE single point, with a search for lower electronic states, in the DFT code, 4 runs (107 to 108 atoms): 219 to 405 s each on 8 vCPUs (AMD EPYC, AMD EPYC 9755)."]}